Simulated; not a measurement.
{"formula": "CaRhIrSi2", "space_group": "I-4m2", "property": "Bader charges", "method": {"name": "r²SCAN, with Bader's analysis of the density", "program": "our DFT code", "known_error": "In our tests on over 100 crystals, our DFT code's and VASP's mean charges of an element differed by 0.01 e in the median, and by about 0.3 e at most, in perchlorates, where our DFT code's match a calculation with all the electrons."}, "notes": ["A Bader charge is not an oxidation state: in a salt it's usually smaller, and in an alloy it also counts how the atoms share the space.", "Our own script averages the atoms' charges, and gives any maximum of the density on a bond between two like atoms of a non-metal or metalloid to those atoms.", "Electrons between the atoms, as in an electride, count as an atom's unless the density has a maximum there.", "The values leave out spin–orbit coupling."], "values": {"mean_charges_e": {"Ca": 1.41, "Rh": -0.94, "Ir": -1.71, "Si": 0.62}, "mean_basin_volumes_Å3": {"Ca": 12.6, "Rh": 19.3, "Ir": 23.4, "Si": 13.9}}, "structure": {"cell": {"a": 4.078, "c": 10}, "sites": [["Ca", "2a", 0, 0, 0], ["Rh", "2c", 0, 0.5, 0.25], ["Ir", "2d", 0, 0.5, 0.75], ["Si", "4e", 0, 0, 0.3732]], "relaxed_in": "r²SCAN", "starting_structure": "a calculated one from the Open Quantum Materials Database"}, "ground_state": {"method": "r²SCAN", "program": "our DFT code", "energy_above_hull_meV_per_atom": 0, "magnetic_order": "none"}, "run_times": {"this_property": ["Our DFT code, r²SCAN single point with Bader charges (5 atoms, 1,125 k-points): 27 s on 4 vCPUs (AMD EPYC)."]}}